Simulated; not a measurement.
{"formula": "Cu5MnF12", "space_group": "C2/m", "property": "magnetic ground state among collinear orders", "method": {"name": "r²SCAN+U (U = 1.7 eV on Mn)", "program": "dft", "known_error": "On oxides and halides with a U in our tests, it told rightly whether a magnet has a net moment or is an antiferromagnet in 158 of 184, missed measured ordered moments by 0.3 μB on average, and gave an order to 10 of 11 that really have none. Its competing phases and elements may have used one too. Put on one zero, their energies agreed within 0.13 meV per atom in nine of ten, but about one magnetic run in fifty ended in another state."}, "notes": ["The moments are spins alone, and a site's is that within a sphere whose radius is about 0.4 of its atom's shortest bond.", "A label such as Cu1 counts that element's sites, in the structure's order."], "caution": "Some of these results are doubtful; see the notes after them.", "values": {"magnetic_order": "antiferromagnetic", "kind_of_order_is_decided_in_this_method": true, "net_moment_μB_per_formula_unit": 0.0, "site_moments_μB": {"Cu1": [0.76, -0.76], "Cu2": [0.75, -0.75], "Cu3": [0.76, -0.76], "Mn": [4.09, -4.09], "F1": [0.06, -0.06], "F2": [0.03, -0.03], "F3": [0.11, -0.11, 0.0], "F4": [0.1, -0.1], "F5": [0.05, -0.05]}, "list_of_orders": [{"order": "the ground state's order (spins opposed in all of the Cu3–Cu3 pairs at 3.24 Å, all of the Cu3–Mn pairs at 3.35 Å, none of the Cu2–Cu3 pairs at 3.50 Å, half of the Cu1–Cu3 pairs at 3.50 Å, all of the Cu2–Mn pairs at 3.60 Å and none of the Cu2–Cu3 pairs at 3.63 Å)", "energy_meV_per_magnetic_atom": -26}, {"order": "spins opposed in all of the Cu3–Cu3 pairs at 3.24 Å, all of the Cu3–Mn pairs at 3.35 Å, half of the Cu2–Cu3 pairs at 3.50 Å, all of the Cu1–Cu3 pairs at 3.50 Å, half of the Cu2–Mn pairs at 3.60 Å and half of the Cu2–Cu3 pairs at 3.63 Å", "energy_meV_per_magnetic_atom": -24}, {"order": "spins opposed in all of the Cu3–Cu3 pairs at 3.24 Å, all of the Cu3–Mn pairs at 3.35 Å, half of the Cu2–Cu3 pairs at 3.50 Å, half of the Cu1–Cu3 pairs at 3.50 Å, half of the Cu2–Mn pairs at 3.60 Å and none of the Cu2–Cu3 pairs at 3.63 Å", "energy_meV_per_magnetic_atom": -23}, {"order": "Cu opposed to Mn (spins opposed in none of the Cu3–Cu3 pairs at 3.24 Å, all of the Cu3–Mn pairs at 3.35 Å, none of the Cu2–Cu3 pairs at 3.50 Å, none of the Cu1–Cu3 pairs at 3.50 Å, all of the Cu2–Mn pairs at 3.60 Å and none of the Cu2–Cu3 pairs at 3.63 Å)", "energy_meV_per_magnetic_atom": -23}, {"order": "parallel spins", "energy_meV_per_magnetic_atom": 0}]}, "structure": {"cell": {"a": 6.555, "b": 6.452, "c": 9.903, "beta": 95.07}, "sites": [["Cu", "2a", 0, 0, 0], ["Cu", "4i", 0.0104, 0, 0.67], ["Cu", "4i", 0.4965, 0, 0.1636], ["Mn", "2d", 0, 0.5, 0.5], ["F", "4g", 0, 0.2938, 0], ["F", "4i", 0.1926, 0, 0.4816], ["F", "4i", 0.2077, 0, 0.1516], ["F", "4i", 0.2135, 0, 0.8235], ["F", "8j", 0.0037, 0.2958, 0.6691]], "relaxed_in": "r²SCAN+U (U = 1.7 eV on Mn)", "starting_structure": "a guess, made by putting other elements into another crystal's structure, and relaxing or resizing it with learned potentials"}, "ground_state": {"method": "r²SCAN+U", "program": "dft", "energy_above_hull_meV_per_atom": 13}, "notes_on_the_results": {"notes": ["By their coarse meshes of k-points, the list's energies can be several meV off.", "Spins are opposed in all of the Cu3–Cu3 pairs at 3.24 Å and in half of the Cu1–Cu2 pairs at 3.27 Å.", "This is the lowest state found from 16 collinear starts. The list's distances and energies, per Cu or Mn atom, are from rougher runs with fewer k-points, on the structure relaxed from parallel spins. With the two compared states relaxed and with the full k-points, this state lies 31 meV per Cu or Mn atom below parallel spins. The list leaves out further states, from −23 up.", "In its magnetic order, a distortion shifts atoms by up to 0.01 Å, which is averaged out in the structure that is given. Before that averaging, half of Cu2 has 6 F (4 at 1.91 to 1.93 and 2 at 2.30 to 2.38 Å) and half has 6 F (4 at 1.91 to 1.93 and 2 at 2.30 to 2.35 Å).", "The electrons with a U may settle in several states, and this is the lowest that a search found in this cell.", "The crystal has moments on Cu, which has no U, and in our tests on such compounds so narrow a gap in r²SCAN+U was typically a seventh of HSE06's."]}}